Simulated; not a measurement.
{"fragment": "AlH(Me-amd)", "formula": "AlC4H10N2", "abbreviations": {"Me-amd": "N,N'-dimethylacetamidinate, C4H9N2"}, "face": "θ-CuAl₂(001)", "about": "Part of a network of reactions for the thermal atomic layer deposition of CuAl2 on itself. The slab was cut from the crystal at rev-vdW-DF2's lattice (a = 6.044, c = 4.870 Å), and is 7.1 Å thick, with its lowest 55% of atoms held and Al outermost. In rev-vdW-DF2 it had the lowest surface energy of 29 endings of 9 low-index faces that aren't polar, each in its smallest cell, at chemical potentials midway between those of the film's equilibria with its two neighbouring solids. In rev-vdW-DF2's tests of this slab with Cl, CO and an adatom, a finer k-mesh than the energies' moved an energy of adsorption by up to 0.07 eV (5.8%), a wider cell (where the site was the same) by 0.02 eV (1.8%), and more held layers by 0.10 eV (8.0%), where the percentages are of those energies' mean size. The film is taken to be this form of the crystal, though it may grow in another, or be amorphous.", "method": "Plane-wave PAW DFT. rev-vdW-DF2 made the structures and vibrations, from starts that learned potentials proposed, and r²SCAN+rVV10, optB88-vdW and RPBE are single points on those structures. optB88-vdW is close kin to rev-vdW-DF2, so their agreement shows little, and RPBE has no dispersion, so it binds large fragments too weakly. A star marks what is adsorbed. Each fragment is alone in its cell on a clean face, where a film that grows is crowded and rough. Energies are electronic, with no zero-point energy unless they say so. The slab is Al64Cu24, with its lowest 48 atoms held, in a cell of 1.46 nm² by 25 Å, with a dipole correction. Its k-mesh is 3×3 for structures and 3×3 for energies, which are extrapolated from a Gaussian smearing of 0.2 eV. Each energy had a search for lower electronic states. rev-vdW-DF2's also tested for a magnet, and the other methods have spin only where it found one. Free molecules and solids were relaxed in rev-vdW-DF2 too, in cells and meshes of their own, and each method has one cutoff for them and the slab. Atoms count as bonded within 1.22 times the sum of their covalent radii plus 0.1 Å, and hollows of different stacking aren't told apart. Wavenumbers are with the slab held still, so by the reduced mass the stretch of a bond to one of its atoms is too low, by up to about half where that atom is much the lighter.", "search": "The learned potential PET-MAD relaxed 112 starts, which were made by docking it at random sites. It then tried 96 changes to the lowest. Another learned potential relaxed 144 more starts. DFT relaxed 5 of the proposed structures.", "known_errors": ["Against 9 binding energies of H, O and small molecules on Ru, Rh and Ir, derived from measurements, the mean absolute error was 0.33 eV (29% of the mean size) in rev-vdW-DF2, 0.49 (43%) in r²SCAN+rVV10, 0.33 (29%) in optB88-vdW and 0.29 (25%) in RPBE. In rev-vdW-DF2, all of them were too strong. RPBE's error is mostly that of NH₃ and two alkanes, which it binds too weakly or not at all. In rev-vdW-DF2, 7 differences between them of over 0.2 eV (0.61 on average) were 25% off, and 100% had the right sign. So rev-vdW-DF2 missed our pass mark (0.2 eV and 25%, with differences under 50% off and 85% right in sign). Trends between faces are barely tested. No measured case had a halogen, a precursor or a large ligand, or was on Mo or a compound.", "In all 26 whole reactions that were checked against tabulated enthalpies (of metal halides, carbonyls and RuO₄), all four methods put the way from the gaseous precursor to the film too far uphill, by a mean 1.6 to 1.9 eV a molecule (47% to 57% of the mean size). Their spread doesn't show this error, and how it's shared among the steps is unknown.", "A random 75 early fragments were searched again, about three times as hard and from another seed. In rev-vdW-DF2 that found a state over 0.1 eV lower (3% of a mean formation energy) in 6 of them, by at most 0.8 eV. The larger ones among them had had about 50 to 65 starts on PET-MAD, where later ones have 112."], "first_starts_that_became_something_else_on_PET-MAD": {"Al(Me-amd)* + H*": 4}, "formation_energy_eV": {"reaction": "Al(solid) + 4 CH4(g) + 2 NH3(g) → AlH(Me-amd)* + 6 H2(g)", "rev-vdW-DF2": 2.32, "r²SCAN+rVV10": 2.9, "optB88-vdW": 1.96, "RPBE": 4.53, "range": "2.57 eV, 88% of their mean size (0.94 eV without RPBE)", "signs": "agree"}, "in_rev-vdW-DF2": {"bonded": "Al to 3 Al; N to 1 Al (×2); C to 1 Al", "bonds_to_the_slab_Å": {"Al1–Al(s)": [2.61, 3.04, 3.04], "N6–Al(s)": [1.97], "C7–Al(s)": [2.11], "N12–Al(s)": [1.97]}, "own_bonds_Å": {"Al1–N6": 1.97, "C2–N6": 1.47, "Al1–C7": 2.55, "N6–C7": 1.54, "C7–C8": 1.52, "Al1–N12": 1.97, "C7–N12": 1.54, "N12–C13": 1.47, "Al1–H17": 1.61}, "bader_charge_e": "not given, as its basins were doubtful", "work_function_eV": {"clean": 4.06, "with_it": 3.85}, "largest_move_of_a_slab_atom_Å": 0.5, "poses_and_their_eV_above_it_on_the_structures_mesh": [["Al to 3 Al; N to 1 Al (×2); C to 1 Al", 0.0], ["Al to 2 Al; N to 1 Al (×2); C to 1 Al", 0.06], ["Al to 4 Al and 1 Cu; N to 1 Al (×2); C to 1 Al", 0.06], ["Al to 4 Al and 1 Cu; N to 1 Al (×2); C to 1 Al; H to 1 Al", 0.1]], "structure_Å": "Al1 0.00 0.00 2.49; C2 -0.35 2.96 2.87; H3 -0.03 3.97 2.55; H4 -0.10 2.83 3.93; H5 -1.45 2.91 2.77; N6 0.24 1.90 2.03; C7 1.78 1.78 2.06; C8 2.38 2.38 3.32; H9 3.47 2.22 3.33; H10 2.22 3.46 3.33; H11 1.96 1.96 4.26; N12 1.90 0.24 2.03; C13 2.96 -0.35 2.87; H14 3.97 -0.04 2.55; H15 2.83 -0.10 3.93; H16 2.91 -1.45 2.77; H17 -0.23 -0.23 4.06; Al(s) 1.90 -0.30 0.13; Al(s) -1.09 -1.09 0.39; Al(s) -0.30 1.90 0.13; Al(s) 2.65 2.65 0.35"}, "run_times": ["a search for a fragment's poses with the learned potential PET-MAD (105 atoms): 1,005 s on 16 vCPUs (AMD EPYC).", "relaxations with a learned potential, and not DFT (105 atoms): 21 s on one shared H100.", "rev-vdW-DF2 relaxation of a slab, 6 runs (88 to 105 atoms): 45 to 236 s each on 16 vCPUs (AMD EPYC).", "rev-vdW-DF2 single point on a slab, with a search for lower electronic states, 4 runs (88 to 105 atoms): 29 to 314 s each on 16 vCPUs (AMD EPYC).", "r²SCAN+rVV10 single point on a slab, with a search for lower electronic states, 2 runs (88 to 105 atoms): 112 to 168 s each on 16 vCPUs (AMD EPYC).", "optB88-vdW single point on a slab, with a search for lower electronic states, 2 runs (88 to 105 atoms): 32 to 69 s each on 16 vCPUs (AMD EPYC).", "RPBE single point on a slab, with a search for lower electronic states, 2 runs (88 to 105 atoms): 34 to 47 s each on 16 vCPUs (AMD EPYC).", "rev-vdW-DF2 force constants of an adsorbate by finite differences in the DFT code, 3 runs (105 atoms): 952 to 1,109 s each on 16 vCPUs (AMD EPYC)."]}